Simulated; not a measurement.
{"formula": "Ba2GeSb4S10", "space_group": "P4_2/mbc", "property": "point defect", "of": {"defect": "Ge on Sb's site", "site": ["Sb", "8h", 0.1309, 0.4126, 0]}, "method": {"name": "DD-RSH-CAM supercell at one k-point, with the atoms held where r²SCAN+rVV10 left them after a search in PBEsol, and corrected for its size", "program": "VASP 6.6.1, with our DFT code for the band gap and the permittivities, and pydefect 0.10.1 for the correction"}, "notes": ["VASP then ran DD-RSH-CAM on four of the defect's structures and on the perfect cell, with the atoms held. Those are the states that were stable in r²SCAN or might become so, and the hybrid hasn't tested any other charge. The valence-band top is the perfect cell's highest level, moved by r²SCAN's step from its k-point to the true top, and the gap of 2.1 eV is DD-RSH-CAM's by our DFT code. These values leave out spin–orbit coupling, which hardly changes the ground state's gap. DD-RSH-CAM's share of exact exchange falls from 100% at short range to 14% at long range, which is the inverse of the crystal's electronic permittivity, and is half way between at 0.4 Å.", "Only the nearest neighbours are listed, so longer bonds may be left out.", "The remaining notes are on the crystal's structure and ground state.", "The gap in r²SCAN+rVV10 is typically 20 to 30% too narrow, by our tests."], "caution": "Some of these results are doubtful; see the notes after them.", "structure": {"cell": {"a": 11.393, "c": 13.569}, "sites": [["Ba", "8g", 0.2334, 0.7334, 0.25], ["Ge", "4b", 0, 0, 0.25], ["Sb", "8h", 0.039, 0.845, 0], ["Sb", "8h", 0.1309, 0.4126, 0], ["S", "8h", 0.2306, 0.7437, 0], ["S", "16i", 0.0192, 0.1531, 0.3492], ["S", "16i", 0.021, 0.3185, 0.1335]], "relaxed_in": "r²SCAN+rVV10", "starting_structure": "a measured one from the Crystallography Open Database"}, "values": {"host_band_gap_eV": 2.13, "stable_charges": [1, -1], "transition_levels": [{"charges": "+1/-1", "above_valence_band_eV": 0.89, "below_conduction_band_eV": 1.25}]}, "ground_state": {"method": "r²SCAN+rVV10", "program": "our DFT code", "energy_above_hull_meV_per_atom": 0, "magnetic_order": "none"}, "notes_on_the_results": {"notes": ["Charges from +1 to −1 were calculated, in a supercell of 68 atoms whose images lie 11.4 Å apart. There, at one mean-value k-point, away from Γ, VASP relaxed ten defect structures with PBEsol, and then, with r²SCAN+rVV10, the best at each charge that the defect held. A relaxation stops, often at its first step in the second functional, once it is predicted to gain under 4 meV more in the first or 8 meV in the second, and that gain is counted. One that runs out of steps may have up to 50 meV left. The size correction (after Kumagai and Oba) uses a static permittivity of 18 to 26 by axis. Of two sites it is on the one that is lowest at a charge of −1, by 0.18 eV in PBEsol. Its other charges were started only there, and on another site its levels may differ.", "As the Fermi level rises through the gap, the defect's charge goes from +1 to −1. (+1/−1) lies 0.89 eV above the valence-band top and 1.25 eV below the conduction-band bottom. It takes more than one electron at once (negative U), and there the charge 0 lies 0.22 eV higher.", "Counting from the valence-band top, the study from r²SCAN+rVV10's energies, in HSE06's gap of 1.9 eV, has (+1/0) at 0.54 eV; (0/−1) at 0.56 eV. That puts (+1/0) 1.32 eV and (0/−1) 1.30 eV below HSE06's conduction-band bottom. That study's energy at a charge of 0 isn't plain r²SCAN's, whose self-interaction tends to spread a carrier. The trapped hole's energy is taken from its orbital, as calculated in the same structure without that carrier.", "At a charge of −1, it has 3 S at 2.42 Å, where Sb had 3 S at 2.45 to 2.49 Å. At a charge of +1, it has 3 S at 2.11 to 2.20 Å, where Sb had 3 S at 2.45 to 2.49 Å, and lies 1.0 Å off the site.", "With self-interaction taken out, the study in r²SCAN traps a hole 0.56 eV from the valence-band top, at a charge of 0. Methods can differ by half an eV or more on such a carrier, even on one structure."], "on_the_method": {"known_error": "This sort of defect wasn't checked systematically, but donors' levels deeper than 0.1 eV were 0.4 eV from measured ones on average, and anion vacancies' 0.2 eV."}}, "run_times": {"this_property": ["Our DFT code, r²SCAN DFPT permittivity and Born charges with their ground state (68 atoms, 3×3×3 k-mesh, further k-points of its own for the field's response): 2.2 min on 16 vCPUs (AMD EPYC).", "Our DFT code, RPA@r²SCAN dielectric matrix at one q-point with its ground state (68 atoms, 1 k-point, 7,348 empty bands, 100 eV screening cutoff): 65 min on 16 vCPUs (AMD EPYC).", "Our DFT code, DD-RSH-CAM single point (68 atoms, 2 k-points): 12 min on 32 vCPUs (AMD EPYC).", "Our DFT code, r²SCAN single point, 2 runs (68 atoms): 13 s (8 k-points) and 27 s (36 k-points) on 16 vCPUs (AMD EPYC).", "Our DFT code, r²SCAN single point with band energies, 3 runs (68 atoms): from 19 s (8 k-points, bands at 3 k-points) to 44 s (8 k-points, bands at 21 k-points) on 16 vCPUs (AMD EPYC), summing to 94 s.", "Our DFT code, HSE06 single point (68 atoms, 2 k-points): 6.5 min on 32 vCPUs (AMD EPYC).", "Our DFT code, r²SCAN DFPT Γ-point phonons, permittivity and Born charges with their ground state (68 atoms, 3×3×3 k-mesh, further k-points of its own for the field's response): 12 min on 16 vCPUs (AMD EPYC).", "pydefect, finite-size charge corrections, 16 runs: 2 to 4 s each on 4 vCPUs, summing to 42 s.", "Its runs, timed or not, include those on the perfect crystal, and the semilocal search for the defect's structures."]}}